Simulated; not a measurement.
{"series": "on bare Cu(111): SiH₃L dissociates at its bond to L", "what_changes": "the ligand L", "about": "These values are gathered from the members' own records, and the series may have further members that aren't given here. A pair of members is compared in the methods that have both. The methods disagree on it if two put it in opposite orders, each by more than any stated margin, and it's otherwise too close to tell if one is within that margin. Signs are counted likewise. A percentage is null where the mean size is within the margin. Agreement between methods doesn't show that they're right.", "quantities": [{"quantity": "the reaction energy, in eV", "methods_and_checks": ["Plane-wave PAW DFT on slabs in the DFT code, with no zero-point terms. A learned potential proposed the structures, r²SCAN+rVV10 converged them, and any other method is a single point on those. This sort of step missed our check against measurements. Against 10 barriers from the gas to the dissociation of H₂, CH₄ and NH₃ on elemental metals, derived from experiments, r²SCAN+rVV10 was off by 0.34 eV on average (55% of their mean size), and too low in 9. Of 24 differences over 0.3 eV between those cases, r²SCAN+rVV10 had the right sign in 24, and was off by 0.26 eV (35%) on average. Most of the references are for a rigid face, where ours relaxes. That of H₂ on Ru is on the way in from the gas, where ours is a later saddle. No precursor was checked. RPBE has no dispersion term, so can put a state that dispersion binds, as it does a large adsorbed molecule, far too high. The methods' agreement is therefore also counted without it."], "members": [{"member": "NiPr₂", "r²SCAN+rVV10": -0.8, "rev-vdW-DF2": -0.25, "RPBE": 1.67}, {"member": "SiH₃", "note": "Its own record lists a doubt. In its adsorbed state a bond of the gas is already over 20% longer.", "r²SCAN+rVV10": -1.7, "rev-vdW-DF2": -1.16, "RPBE": -0.1}], "agreement": {"margin": 0.03, "all methods but RPBE": {"on_each_member's_sign": {"agree": 2, "disagree": 0}, "on_each_pair's_order": {"agree": 1, "disagree": 0}}, "all methods": {"on_each_member's_sign": {"agree": 1, "disagree": 1}, "on_each_pair's_order": {"agree": 1, "disagree": 0}}, "rev-vdW-DF2 against r²SCAN+rVV10": {"on_each_member's_sign": {"agree": 2, "disagree": 0}, "on_each_pair's_order": {"agree": 1, "disagree": 0}, "mean_difference": 0.545, "mean_absolute_difference_as_percent_of_the_mean_size": 43.6, "mean_absolute_difference_in_changes_between_members_as_percent_of_their_mean_size": 1.1}, "RPBE against r²SCAN+rVV10": {"on_each_member's_sign": {"agree": 1, "disagree": 1}, "on_each_pair's_order": {"agree": 1, "disagree": 0}, "mean_difference": 2.03, "mean_absolute_difference_as_percent_of_the_mean_size": 162.8, "mean_absolute_difference_in_changes_between_members_as_percent_of_their_mean_size": 96.7}}}]}